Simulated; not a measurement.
{"formula": "LaFeN3", "space_group": "P-1", "property": "vacancy", "of": {"defect": "Fe vacancy", "charge": 0}, "method": {"name": "r²SCAN supercell, relaxed in a fixed cell", "program": "dft", "known_error": "In 25 pure metals the vacancy's energy was 0.3 eV from the measured one on average and up to 1.1 eV off; no alloy or metallic compound was checked, and of magnetic compounds only two oxides, whose O vacancies were 0.3 and 0.9 eV too high."}, "notes": ["It is in an antiferromagnetic supercell of 80 atoms that repeats every 9.6 Å.", "In the compound the chemical potential of Fe is at most its element's, and wherever it is lower, the vacancy costs less by as much.", "The remaining notes are on the crystal's structure and ground state.", "r²SCAN can give a metal moments that are too large, or that the real one lacks, and can choose the wrong order."], "caution": "The crystal's structure or ground state is in some doubt; see the notes after the results.", "values": {"formation_energy_with_its_atom_put_in_its_element_eV": 1.06, "the_same_with_no_atom_moved_eV": 2.41, "element_as": "ferromagnetic bcc Fe (space group Im-3m)", "change_of_net_moment_muB": 0.2}, "structure": {"cell": {"a": 4.065, "b": 5.432, "c": 6.404, "alpha": 72.73, "beta": 82.2, "gamma": 79.83}, "sites": [["La", "2i", 0.2243, 0.1717, 0.2332], ["Fe", "2i", 0.3606, 0.3914, 0.6682], ["N", "2i", 0.0026, 0.2925, 0.8445], ["N", "2i", 0.3, 0.7291, 0.0871], ["N", "2i", 0.3612, 0.7465, 0.5422]], "relaxed_in": "r²SCAN", "starting_structure": "a guess, made by putting other elements into another crystal's structure, and relaxing or resizing it with learned potentials"}, "ground_state": {"method": "r²SCAN", "program": "dft", "energy_above_hull_meV_per_atom": 150, "magnetic_order": "antiferromagnetic"}, "notes_on_the_results": {"notes": ["Relaxing moves the nearest atoms: 4 N by 0.18 Å outwards on average.", "A learned potential (PET-OMat) gave DFT its first guess, and found no other low minimum by pushing the atoms around this vacancy.", "The remaining notes are on the crystal's structure and ground state.", "The crystal's relaxation began in space group C2/m with 10 atoms in the primitive cell, and didn't keep that symmetry.", "The pattern of the opposed spins is in doubt, since the order that was lowest in rougher runs seems to lack a change of structure by which the ground state gained.", "Against the structure on which the magnetic orders were first compared, the lowest one's relaxation strains the crystal by up to 13.3% and shifts atoms by up to 0.45 Å.", "The ground state's bands, in r²SCAN, touch or overlap only slightly, and that functional can close a real gap."]}, "run_times": {"this_property": ["The learned potential PET-OMat, relaxations of a supercell with a vacancy (79 atoms, 1 defect position): 76 s on 16 vCPUs (AMD EPYC).", "r²SCAN relaxation in a fixed cell, 2 runs (18 k-points, spin-polarised): 2.5 min (80 atoms, 7 steps) and 11 min (79 atoms, 9 steps) on 16 vCPUs.", "r²SCAN single point, 3 runs (spin-polarised): from 7 s (20 atoms, 72 k-points) to 94 s (79 atoms, 18 k-points) on 16 vCPUs (AMD EPYC), summing to 2.5 min.", "r²SCAN single point (79 atoms, 144 k-points, spin-polarised): 11 min on 32 vCPUs (Intel Xeon).", "Together these used 10 vCPU-hours.", "Its runs, timed or not, include those on the perfect crystal, but not any shared ones behind its element's energy."]}}